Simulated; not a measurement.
{"formula": "Y2ScB6", "space_group": "Pbam", "property": "orbital make-up of the electronic states", "method": {"name": "r²SCAN, with Löwdin's projections of the states", "program": "our DFT code", "known_error": "In our tests on 61 crystals, our DFT code and VASP agreed within 0.05 eV on a centre and 1 point on a share nine times in ten, but another choice of orbitals often changes a share by 10 to 60% of itself, and typically moves a centre by 0.1 eV, or by 0.3 for an early metal's d and 0.7 for a metal's p."}, "notes": ["Our DFT code projects the states on free atoms' orbitals, made orthogonal by Löwdin's method, and our own script averages over energy, so counts and shares are approximate.", "A shell's centre is the mean energy of the middle 80% of its filled states, over all its element's atoms, and its marks are the means around their 10% and 90% points. Its count includes its share of the bonds, so a formally empty shell has one too.", "Energies are from the Fermi level, and states are counted down to −17 eV. A shell may have gaps between its marks, so its centre is a mean and needn't be a level. Weight in a distant band can pull a mark far out, and the centre too.", "Densities of states are of both spins, and are converged to about 5%, except beside narrow peaks and in dips. Those at the Fermi level are averaged over about 0.1 eV, so beside a steep edge they take in its tail.", "The rest of the states lies in shells that aren't named, such as most elements' outer s, or in no orbital, as between the atoms. Most metals' empty p shells aren't projected on, so their neighbours' counts and shares take in part of that weight.", "The d shells of Y and Sc are wide enough to take in part of the neighbours' states, so their weight in the filled states and at the Fermi level can be too high."], "structure": {"cell": {"a": 9.4, "b": 11.741, "c": 3.789}, "sites": [["Y", "4g", 0.0583, 0.1261, 0], ["Y", "4g", 0.183, 0.4117, 0], ["Sc", "4g", 0.1368, 0.6773, 0], ["B", "4h", 0.0241, 0.2888, 0.5], ["B", "4h", 0.0492, 0.5632, 0.5], ["B", "4h", 0.1045, 0.9694, 0.5], ["B", "4h", 0.1301, 0.8168, 0.5], ["B", "4h", 0.2066, 0.2377, 0.5], ["B", "4h", 0.2493, 0.0772, 0.5]], "relaxed_in": "r²SCAN", "starting_structure": "a calculated one from the Open Quantum Materials Database"}, "values": {"filled_shells": {"Y 4d": {"electrons_per_atom": 2.0, "centre_eV": -3.05, "lower_mark_eV": -8.6, "upper_mark_eV": -0.4}, "Sc 3d": {"electrons_per_atom": 1.8, "centre_eV": -2.69, "lower_mark_eV": -7.9, "upper_mark_eV": -0.4}, "B 2p": {"electrons_per_atom": 2.5, "centre_eV": -3.38, "lower_mark_eV": -7.8, "upper_mark_eV": -1.2}}, "states_at_the_fermi_level_per_eV_per_atom": 0.35, "mean_states_per_eV_per_atom_in_ranges_from_the_fermi_level": {"−1.5 to 0 eV": 0.29, "−0.3 to 0 eV": 0.27, "0 to 0.3 eV": 0.35, "0 to 1.5 eV": 0.25}, "shares_at_the_fermi_level_percent": {"Y 4d": 43, "B 2p": 30, "Sc 3d": 22, "the rest": 5}, "states_at_the_fermi_level_per_eV_per_atom_of_its_element": {"Y 4d": 0.68, "Sc 3d": 0.69, "B 2p": 0.16}}, "ground_state": {"method": "r²SCAN", "program": "our DFT code", "energy_above_hull_meV_per_atom": 93, "magnetic_order": "none"}, "notes_on_the_results": {"notes": ["Within 1.5 eV of the Fermi level the density of states, per eV and atom and averaged over about 0.1 eV, is highest (0.46) at the lower end of that range. Within 1.5 eV of the Fermi level it is lowest (0.12) at the upper end of that range."]}, "run_times": {"this_property": ["Our DFT code, r²SCAN single point with density of states (36 atoms, 108 k-points, 714-point k-mesh for the density of states): 96 s on 16 vCPUs (Intel Xeon)."]}}